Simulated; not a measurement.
{"formula": "K4(H6TeO6)(P4O12)·2H2O", "space_group": "C2/c", "property": "spin–orbit splittings at the band edges", "method": {"name": "r²SCAN with spin–orbit coupling", "program": "dft", "known_error": "In our tests on 11 semiconductors with no atom heavier than tellurium, r²SCAN's split-off energies were typically 5% under the measured ones (in Carrier and Wei, arXiv:cond-mat/0403409), while its gaps are usually too narrow, and its spin splittings have had only one test against measurement (Sakano et al., arXiv:1205.3005)."}, "notes": ["The bands, and so the gap, were made self-consistent with spin–orbit coupling, with no atom moved.", "The crystal has an inversion, which with time reversal keeps every level twofold, so no band's spins are split.", "Coordinates of k are in the reciprocal axes of the conventional cell.", "The remaining notes are on the crystal's structure and ground state.", "The gap in r²SCAN is typically 20 to 30% too narrow, by our tests."], "values": {"r²SCAN_gap_without_the_coupling_eV": 4.71, "r²SCAN_gap_with_the_coupling_eV": 4.72, "valence_top_at": "near k = (0.58, 0, 0.17)", "conduction_bottom_at": "Γ", "valence_spin_splitting_meV": 0, "valence_spin_splitting_coefficient_α_eV_Å": 0, "conduction_spin_splitting_meV": 0, "conduction_spin_splitting_coefficient_α_eV_Å": 0}, "structure": {"cell": {"a": 9.714, "b": 11.409, "c": 17.082, "beta": 99.28}, "sites": [["K", "4e", 0, 0.0742, 0.25], ["K", "4e", 0, 0.7071, 0.25], ["K", "8f", 0.1706, 0.3788, 0.5689], ["H", "8f", 0.0274, 0.1576, 0.0954], ["H", "8f", 0.111, 0.3194, 0.9778], ["H", "8f", 0.1317, 0.129, 0.9265], ["H", "8f", 0.1444, 0.1188, 0.5972], ["H", "8f", 0.2205, 0.3266, 0.9226], ["P", "8f", 0.0097, 0.3548, 0.3651], ["P", "8f", 0.2042, 0.4359, 0.2636], ["Te", "4a", 0, 0, 0], ["O", "8f", 0.0354, 0.4032, 0.0626], ["O", "8f", 0.083, 0.2392, 0.3695], ["O", "8f", 0.0987, 0.1052, 0.0775], ["O", "8f", 0.1008, 0.4521, 0.3286], ["O", "8f", 0.1204, 0.0431, 0.925], ["O", "8f", 0.1235, 0.3393, 0.2045], ["O", "8f", 0.1312, 0.2904, 0.9271], ["O", "8f", 0.1306, 0.1228, 0.5383], ["O", "8f", 0.1628, 0.1198, 0.6984], ["O", "8f", 0.2074, 0.4487, 0.7238]], "relaxed_in": "r²SCAN", "starting_structure": "a measured one from the Crystallography Open Database"}, "ground_state": {"method": "r²SCAN", "program": "dft", "energy_above_hull_meV_per_atom": 28, "magnetic_order": "none"}, "notes_on_the_results": {"notes": ["Without the coupling, neither edge is a threefold level that lies clear of the other bands, so no split-off energy is given."]}, "run_times": {"this_property": ["r²SCAN+SOC single point with band energies (78 atoms, 12 k-points, with a search for the band edges over many further k-points): 1.8 min on 16 vCPUs (Intel Xeon)."]}}